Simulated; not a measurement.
{"conductor": "NiAl (CsCl type)", "boundary": "Σ5 (310)[001] symmetric tilt boundary", "disorientation_deg": 36.9, "guest": "S in place of Ni", "series": ["The resistance that guests add to the Σ5 (310)[001] symmetric tilt boundary of NiAl (CsCl type)", "The resistance that S adds to conductors' grain boundaries"], "method": "Landauer transmission at zero bias between two semi-infinite perfect crystals, from plane-wave PAW DFT in our DFT code, in r²SCAN, PBEsol and LAK (the meta-GGA of Lebeda, Aschebrock and Kümmel), all on one structure. The junction's potential comes from a slab of 110 atoms, with about 15 Å or more of each crystal, k-points that span 38 Å or more, a Gaussian smearing of 0.1 eV and no search for lower electronic states. Each crystal's potential comes from a bulk run of its own. The plane waves fade out smoothly around 480 eV in r²SCAN, 360 eV in PBEsol and 570 eV in LAK. The conductance per area, G, is averaged over the electrons' energies at 300 K, with the atoms at rest, and is summed over 676 inequivalent k-points in r²SCAN, which the program refined. With G₁ and G₂ the perfect crystals' ballistic conductances, the specific resistance is 1/G − (1/G₁ + 1/G₂)/2, a formula that takes the arriving electrons' directions to be randomised. 1 fΩ m² is 10⁻¹⁵ Ω m². Those sizes and methods are of the cell with 3.86 guests per nm². The clean boundary has the same cutoffs, in its own repeat.", "structure_found_by": "The clean boundary is flat, ordered and at 0 K. 664 trials on interatomic potentials, ranked by the learned potential PET-MAD, proposed its forms, at the crystal's own composition. r²SCAN relaxed the best in a periodic bicrystal, whose boundaries are about 13 Å apart, and this is the lowest that ended soundly, or the simplest that ties with it. It was then set between two perfect crystals at r²SCAN's lattice, which were held at the offset of that bicrystal's grains, and r²SCAN relaxed the 19 Å between them again, in a slab with about 7 Å or more of each. At 1.29 guests per nm², a learned potential proposed the guest's sites, r²SCAN relaxed 4 of them, and the lowest sound one was taken. Each denser cell starts from that site in a smaller repeat, with no new search, so it needn't be the lowest form at its coverage, and whether it would form wasn't calculated. Every cell was relaxed as a bicrystal with guests at one of its two boundaries, whose grains could part and slide, and then between perfect crystals as the clean one was. The guests are an ordered array, and not a random one. The dilute guest had no moment over 0.1 μB, so no cell has spin.", "tests": "On 15 ordered grain boundaries in 11 conductors, 25 Å of each crystal in the slab changed the resistance by at most 0.5%. Relaxing a region about 10 Å thicker around each of those boundaries changed its resistance by at most 2%. As a second code, SIESTA with TBtrans repeated 200 of our smaller ordered boundaries in PBEsol, on the same structures and by the same formula. Of those, 95 had a guest, and 183 were drawn at random. It gave no result on 2 more. Our DFT code's whole resistance differed from SIESTA's by a median 1.3%, and by at most 20%. In seven null tests, in which the guest was the host's own atom in a shaken supercell, the resistance came within 1.5% of the clean boundary's, and our margin for a real change is twice that. Without the refined run, what the guests add in the main method moved by a median 0.2% of the clean boundary's resistance, and by at most 3%, in 51 cells of 19 cases. A null test at copper's coherent twin was then 3.6% off, so without that run the margin is 7% at a boundary that reflects under a tenth.", "lab_check": "We found no usable measurement of what a known amount of an impurity adds to a boundary's resistance. On elemental metals' clean boundaries this method missed its lab check, as in earlier studies, since real polycrystals resisted up to several times as much.", "the_dilute_site": {"about": "In r²SCAN, PBEsol and RPBE, on r²SCAN's structures, scaled to each method's lattice, at a fixed length and at 0 K. A negative energy favours the boundary over the guest's lowest such site in the bulk. In 20 tests, twice the area moved such an energy by about 0.04 eV on average (3 to 6% of the mean size), and by 0.2 eV at most. The lab check above isn't of these energies.", "sort": "in place of Ni", "distance_from_the_boundary's_plane_A": 0.1, "segregation_energy_eV": {"r²SCAN": -1.99, "PBEsol": -1.69, "RPBE": -1.54}}, "by_coverage": [{"guests_per_nm2": 1.29, "guests'_spacing_along_their_rows_and_between_those_A": [8.6, 9.0], "doubts": ["Some of these results are doubtful; see the notes after them."], "results": {"r²SCAN": {"specific_resistance_fOhm_m2": 0.797, "conductance_per_fOhm_m2": 0.5567, "perfect_crystal's_ballistic_conductance_per_fOhm_m2": 1.0, "percent_of_channels_reflected": 44.4, "program's_estimate_of_the_k_sum's_error_in_the_conductance_percent": 1.0}, "PBEsol": {"specific_resistance_fOhm_m2": 0.77, "conductance_per_fOhm_m2": 0.567, "perfect_crystal's_ballistic_conductance_per_fOhm_m2": 1.01, "percent_of_channels_reflected": 43.6, "program's_estimate_of_the_k_sum's_error_in_the_conductance_percent": 0.9}, "LAK": {"specific_resistance_fOhm_m2": 0.822, "conductance_per_fOhm_m2": 0.5481, "perfect_crystal's_ballistic_conductance_per_fOhm_m2": 0.997, "percent_of_channels_reflected": 45.0, "program's_estimate_of_the_k_sum's_error_in_the_conductance_percent": 0.9}}, "clean_boundary's_specific_resistance_fOhm_m2": {"r²SCAN": 0.575, "PBEsol": 0.556, "LAK": 0.595}, "added_resistance_fOhm_m2": {"r²SCAN": 0.222, "PBEsol": 0.214, "LAK": 0.227}, "added_as_percent_of_the_clean": {"r²SCAN": 39, "PBEsol": 38, "LAK": 38}, "agreement": "All 3 methods with a value have it raise the resistance, by 38% to 39%.", "in_r²SCAN": {"guest's_neighbours_within_1.25_times_its_shortest_bonds_A": {"Ni": [2.16, 2.22, 2.33, 2.35, 2.54], "Al": [2.33, 2.39]}, "widening_over_the_clean_boundary_A": 0.09, "grains'_slide_from_the_start_A": 0.09, "largest_change_in_a_distance_under_3.5_A_from_the_start_A": 0.06, "guest's_Bader_charge_e": "left out, as the program doubted its basins"}, "notes_on_the_results": {"doubts": ["In r²SCAN and PBEsol and LAK this cell or the clean one lacks the second, refined self-consistent run, so their difference is less sure."]}}, {"guests_per_nm2": 3.86, "guests'_spacing_along_their_rows_and_between_those_A": [2.9, 9.0], "doubts": ["Some of these results are doubtful; see the notes after them."], "results": {"r²SCAN": {"specific_resistance_fOhm_m2": 1.32, "conductance_per_fOhm_m2": 0.4304, "perfect_crystal's_ballistic_conductance_per_fOhm_m2": 1.0, "percent_of_channels_reflected": 56.9, "program's_estimate_of_the_k_sum's_error_in_the_conductance_percent": 0.7}, "PBEsol": {"specific_resistance_fOhm_m2": 1.25, "conductance_per_fOhm_m2": 0.4447, "perfect_crystal's_ballistic_conductance_per_fOhm_m2": 1.01, "percent_of_channels_reflected": 55.8, "program's_estimate_of_the_k_sum's_error_in_the_conductance_percent": 0.7}, "LAK": {"specific_resistance_fOhm_m2": 1.37, "conductance_per_fOhm_m2": 0.421, "perfect_crystal's_ballistic_conductance_per_fOhm_m2": 0.997, "percent_of_channels_reflected": 57.8, "program's_estimate_of_the_k_sum's_error_in_the_conductance_percent": 0.8}}, "clean_boundary's_specific_resistance_fOhm_m2": {"r²SCAN": 0.575, "PBEsol": 0.556, "LAK": 0.595}, "added_resistance_fOhm_m2": {"r²SCAN": 0.749, "PBEsol": 0.698, "LAK": 0.778}, "added_as_percent_of_the_clean": {"r²SCAN": 130, "PBEsol": 125, "LAK": 131}, "agreement": "All 3 methods with a value have it raise the resistance, by 125% to 131%.", "in_r²SCAN": {"guest's_neighbours_within_1.25_times_its_shortest_bonds_A": {"Ni": [2.27, 2.27, 2.4, 2.4], "Al": [2.35, 2.38]}, "widening_over_the_clean_boundary_A": 0.22, "grains'_slide_from_the_start_A": 0.16, "largest_change_in_a_distance_under_3.5_A_from_the_start_A": 0.24, "guest's_Bader_charge_e": "left out, as the program doubted its basins"}, "notes_on_the_results": {"doubts": ["In r²SCAN and PBEsol and LAK this cell or the clean one lacks the second, refined self-consistent run, so their difference is less sure."]}}], "the_boundary": {"about": "In r²SCAN, for the clean boundary in the periodic bicrystal. A bond joins unlike atoms within 3.1 Å. An atom is disturbed if its neighbours lie, as a root mean square, over a tenth of the shortest bond from their places in either grain.", "lattice_constants_A": [2.864, 2.864, 2.864], "energy_J_m2": 1.22, "excess_volume_A3_per_A2": 0.39, "repeat's_area_A2": 25.9, "the_boundary's_plane_is": "a mirror", "disturbed_atoms_per_nm2": 38.6, "net_bonds_missing_per_nm2": 15.4, "shortest_distances_A": {"bicrystal": {"Al–Al": 2.55, "Al–Ni": 2.41, "Ni–Ni": 2.36}, "bulk": {"Al–Al": 2.86, "Al–Ni": 2.48, "Ni–Ni": 2.86}}}, "structure_at_3.86_guests_per_nm2": {"guest's_place_among_the_atoms_between_counted_from_0": 20, "repeat_in_the_plane_A": [[2.8638, 0.0, 0.0], [0.0, 9.056, 0.0]], "lower_crystal": {"fills_the_heights_below_A": 3.372, "vectors_A": [[2.8638, 0.0, 0.0], [0.0, 9.056, 0.0], [0.0, -2.7168, 0.9056]], "atoms_A": [["Ni", -0.003, -0.004, 6.541], ["Al", 1.429, -0.909, 8.353]]}, "atoms_between_A": [["Al", 1.429, 3.622, 3.826], ["Ni", -0.003, 8.146, 3.819], ["Al", 1.429, 0.907, 4.728], ["Ni", -0.003, 5.429, 4.739], ["Al", 1.429, 7.248, 5.636], ["Ni", -0.003, 2.72, 5.632], ["Ni", -0.003, 0.026, 6.544], ["Al", 1.428, 4.522, 6.556], ["Ni", -0.003, 6.332, 7.45], ["Al", 1.428, 1.828, 7.45], ["Al", 1.428, 8.159, 8.313], ["Ni", -0.004, 3.621, 8.396], ["Al", 1.428, 5.415, 9.272], ["Ni", -0.004, 0.94, 9.275], ["Ni", -0.004, 7.25, 10.116], ["Al", 1.428, 2.718, 10.224], ["Al", 1.428, 9.021, 10.973], ["Ni", -0.004, 4.479, 11.14], ["Al", 1.428, 6.381, 11.87], ["Ni", -0.004, 8.072, 13.091], ["S", 1.427, 0.946, 13.103], ["Al", 1.427, 3.951, 13.214], ["Ni", -0.005, 2.197, 14.351], ["Al", 1.428, 6.498, 14.481], ["Ni", -0.004, 4.64, 15.252], ["Al", 1.428, 0.118, 15.334], ["Ni", -0.004, 7.409, 16.22], ["Al", 1.428, 2.9, 16.219], ["Ni", -0.004, 1.078, 17.055], ["Al", 1.428, 5.583, 17.104], ["Ni", -0.004, 3.79, 18.015], ["Al", 1.428, 8.317, 18.031], ["Al", 1.428, 1.968, 18.906], ["Ni", -0.004, 6.502, 18.914], ["Al", 1.428, 4.69, 19.83], ["Ni", -0.004, 0.166, 19.824], ["Al", 1.428, 7.404, 20.734], ["Ni", -0.003, 2.869, 20.722], ["Al", 1.429, 1.061, 21.636], ["Ni", -0.003, 5.59, 21.64], ["Al", 1.429, 3.774, 22.539], ["Ni", -0.003, 8.303, 22.554]], "upper_crystal": {"fills_the_heights_above_A": 22.996, "vectors_A": [[-2.8638, 0.0, 0.0], [0.0, -9.056, 0.0], [0.0, 2.7168, 0.9056]], "atoms_A": [["Ni", 2.861, 3.775, 18.016], ["Al", 1.429, 4.68, 19.827]]}}, "run_times": ["r²SCAN relaxation between two leads, in our DFT code (74 atoms): 13 s on one H200.", "r²SCAN relaxation of a bicrystal and its third vector, in our DFT code (168 atoms): 152 s on 32 vCPUs (AMD EPYC).", "r²SCAN relaxation of a bicrystal and its third vector, in our DFT code (168 atoms): 9 s on one H200.", "r²SCAN relaxation between two leads, in our DFT code, 2 runs (74 to 210 atoms): 248 to 262 s each on 32 vCPUs (AMD EPYC, Intel Xeon).", "r²SCAN transmission in our DFT code, 2 runs (110 to 318 atoms): 66 to 251 s each on one H100.", "PBEsol transmission in our DFT code, 2 runs (110 to 318 atoms): 61 to 212 s each on one H100.", "LAK transmission in our DFT code, 2 runs (110 to 318 atoms): 84 to 291 s each on one H100.", "r²SCAN transmission in our DFT code (110 atoms): 701 s on 32 vCPUs (Intel Xeon).", "PBEsol transmission in our DFT code (110 atoms): 634 s on 32 vCPUs (Intel Xeon).", "LAK transmission in our DFT code (110 atoms): 536 s on 32 vCPUs (AMD EPYC).", "r²SCAN relaxation of a bicrystal and its third vector, in our DFT code, 2 runs (56 atoms): 21 to 66 s each on 16 vCPUs (AMD EPYC)."]}